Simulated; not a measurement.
{"formula": "MgZn6Mn12O24", "space_group": "P1", "property": "band gap", "method": {"name": "HSE06, without phonons or spin–orbit coupling", "program": "dft", "known_error": "In our tests on 44 magnetic insulators of 3d metals, HSE06 missed the measured gap, mostly an edge of absorption, by 0.7 eV on average, and was usually too wide."}, "notes": ["The least direct gap is taken within one spin.", "HSE06's band edges were sought on its k-mesh, at points where the ground state's bands lie at or near their edges, and where its own levels pointed to a narrower gap. So a place that symmetry doesn't fix is usually taken from those bands, and is only rough.", "Coordinates of k are in the reciprocal axes of the conventional cell.", "The remaining notes are on the crystal's structure and ground state.", "r²SCAN+U can choose the wrong magnetic order, or give one to a crystal that really has none."], "structure": {"cell": {"a": 5.888, "b": 6.079, "c": 14.736, "alpha": 93.85, "beta": 92.09, "gamma": 117.29}, "sites": [["Mg", "1a", -0.0051, -0.0023, -0.0008], ["Zn", "1a", 0.4099, 0.2057, 0.9363], ["Zn", "1a", 0.6331, 0.8279, 0.2908], ["Zn", "1a", 0.6539, 0.8221, 0.662], ["Zn", "1a", 0.9609, 0.4881, 0.3796], ["Zn", "1a", 0.9812, 0.4954, 0], ["Zn", "1a", 0.9963, 0.4862, 0.6172], ["Mn", "1a", 0.1082, 0.8154, 0.1759], ["Mn", "1a", 0.1235, 0.3268, 0.174], ["Mn", "1a", 0.3061, 0.1647, 0.3343], ["Mn", "1a", 0.3288, 0.1698, 0.707], ["Mn", "1a", 0.3544, 0.6893, 0.8314], ["Mn", "1a", 0.4777, 0.9784, 0.498], ["Mn", "1a", 0.479, 0.4833, 0.4991], ["Mn", "1a", 0.5471, 0.8036, 0.051], ["Mn", "1a", 0.625, 0.3207, 0.1631], ["Mn", "1a", 0.8525, 0.6768, 0.825], ["Mn", "1a", 0.856, 0.178, 0.8254], ["Mn", "1a", 0.9766, 0.9775, 0.4987], ["O", "1a", 0.0515, 0.5108, 0.754], ["O", "1a", 0.1361, 0.302, 0.9226], ["O", "1a", 0.1524, 0.8462, 0.4199], ["O", "1a", 0.1695, 0.3235, 0.4142], ["O", "1a", 0.166, 0.8276, 0.9119], ["O", "1a", 0.2315, 0.6185, 0.1073], ["O", "1a", 0.3078, 0.1319, 0.569], ["O", "1a", 0.3334, 0.1639, 0.0763], ["O", "1a", 0.3391, 0.6506, 0.5729], ["O", "1a", 0.4315, 0.9938, 0.2483], ["O", "1a", 0.4531, 0.4702, 0.2376], ["O", "1a", 0.5254, 0.5391, 0.7599], ["O", "1a", 0.537, 0.0095, 0.7556], ["O", "1a", 0.6072, 0.311, 0.4162], ["O", "1a", 0.6538, 0.8384, 0.4225], ["O", "1a", 0.6531, 0.8416, 0.92], ["O", "1a", 0.7323, 0.3819, 0.8948], ["O", "1a", 0.7954, 0.6457, 0.5746], ["O", "1a", 0.8072, 0.1228, 0.5739], ["O", "1a", 0.817, 0.1787, 0.0896], ["O", "1a", 0.8355, 0.7027, 0.0796], ["O", "1a", 0.9199, 0.4853, 0.2447], ["O", "1a", 0.9757, 0.9729, 0.7605], ["O", "1a", 0.9983, 0.0265, 0.2445]], "relaxed_in": "r²SCAN+U (U = 1.7 eV on Mn)", "starting_structure": "a calculated one from the Materials Project"}, "values": {"band_gap_eV": 2.2, "gap_type": "indirect", "valence_top_at": "Γ", "conduction_bottom_at": "zone-boundary point k = (0.5, 0, 0)", "least_direct_gap_eV": 2.44, "least_direct_gap_at": "near k = (0.33, −0.11, 0.11)", "sizes_of_the_largest_moments_within_atomic_spheres_μB": {"Mn": 4.04, "O": 0.14}}, "ground_state": {"method": "r²SCAN+U", "program": "dft", "energy_above_hull_meV_per_atom": 77, "band_gap_eV": 0.83, "magnetic_order": "ferrimagnetic"}, "notes_on_the_results": {"notes": ["Both edges belong to the spin of the positive moments."]}, "run_times": {"this_property": ["HSE06 single point with band energies (43 atoms, 24 k-points, bands at 6 k-points, spin-polarised): 3.8 min on 32 vCPUs (Intel Xeon)."]}}